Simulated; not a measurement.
{"formula": "Sc6In5Ga", "space_group": "Cmmm", "property": "plasma frequency and Fermi velocity", "method": {"name": "r²SCAN", "program": "The DFT code and BoltzTraP2 26.3.1", "known_error": "In our tests on 28 metals, its plasma frequencies missed the measured ones by 13% in the median and were mostly too high, most of all in the magnets Fe and FeSn, at 1.7 and 2.6 times the measured."}, "notes": ["BoltzTraP2 interpolated the bands from 941 irreducible k-points. The sums over the Fermi surface are at 300 K, without spin–orbit coupling. The plasma frequency is Drude's, unscreened. All electrons are taken to have one mean free path λ, which isn't calculated. Correlations that make electrons heavier are left out.", "These are the figures of the magnetic order that is given, and can change much with that order.", "The remaining notes are on the crystal's structure and ground state.", "r²SCAN can give a metal moments that are too large, or that the real one lacks, and can choose the wrong order."], "values": {"plasma_frequency_eV": 3.75, "rms_fermi_velocity_1e5_m_per_s": 4.57, "resistivity_times_mean_free_path_1e-16_ohm_m2": 17.9, "lowest_plasma_frequency_eV": 3.67, "highest_plasma_frequency_eV": 3.87, "resistivity_times_mean_free_path_along_best_axis_1e-16_ohm_m2": 16.7, "resistivity_times_mean_free_path_along_worst_axis_1e-16_ohm_m2": 18.5}, "structure": {"cell": {"a": 4.488, "b": 13.485, "c": 8.601}, "sites": [["Sc", "4k", 0, 0, 0.2589], ["Sc", "8n", 0, 0.3356, 0.2544], ["In", "2b", 0.5, 0, 0], ["In", "4i", 0, 0.1665, 0], ["In", "4j", 0, 0.1663, 0.5], ["Ga", "2c", 0.5, 0, 0.5]], "relaxed_in": "r²SCAN", "starting_structure": "a calculated one from the Alexandria database"}, "ground_state": {"method": "r²SCAN", "program": "dft", "energy_above_hull_meV_per_atom": 22, "magnetic_order": "antiferromagnetic"}, "notes_on_the_results": {"notes": ["The plasma frequency is 3.87 eV along a, 3.71 along b and 3.67 along c, with a root mean square of 3.75. On their own k-mesh, these sums have 0.56 states per eV and atom at the Fermi level.", "The resistivity times λ is 16.7 × 10⁻¹⁶ Ω m² along a, 18.4 along c and 18.5 along b, with a harmonic mean of 17.9."]}, "run_times": {"this_property": ["r²SCAN single point with band energies, 7 runs (12 atoms, 400 k-points, spin-polarised): from 45 s (bands at 66 k-points) to 2.4 min (bands at 941 k-points) on 16 vCPUs (AMD EPYC), summing to 9.8 min.", "BoltzTraP2, band interpolation and Boltzmann transport, 4 runs (12 atoms): from 8 s (16 bands, 66 irreducible k-points) to 11 s (18 bands, 941 irreducible k-points) on 4 vCPUs (AMD EPYC), summing to 38 s.", "Together these used 2.7 vCPU-hours."]}}